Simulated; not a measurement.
{"formula": "MnCrVSe4", "space_group": "Cm", "property": "electric field gradients and quadrupole couplings", "method": {"name": "r²SCAN", "program": "dft", "known_error": "In our tests on 74 crystals, none a known magnet or with a U, 83 quadrupole couplings lay typically 10% from the measured ones, but small ones can be far off, and in four salts with nearly degenerate d orbitals Fe's Mössbauer splittings were mostly 1.6 to 3 times too large."}, "notes": ["The gradients are for atoms at rest. Vzz is the tensor's principal value of largest size. A coupling is the size of eQVzz/h, for the isotope's tabulated quadrupole moment Q (Stone, IAEA, INDC(NDS)-0833, 2021). A site's number counts its element's sites in the structure's order.", "The gradients are those of the magnetic state, whose order, uneven filling of the orbitals or slight distortion can give a site a gradient or an asymmetry that the structure's symmetry forbids. Where it makes a site's atoms differ, the largest is given. An NQR line leaves out the hyperfine field of that order, which would split it.", "The remaining notes are on the crystal's structure and ground state.", "Without a U, r²SCAN can turn an insulating sulfide or selenide with moments into a metal, as r²SCAN did GaV₄S₈ in our tests, though most such metals had no gap in HSE06 either.", "r²SCAN can give a metal moments that are too large, or that the real one lacks, and can choose the wrong order."], "caution": "Some of these results are doubtful; see the notes after them.", "structure": {"cell": {"a": 13.239, "b": 3.697, "c": 6.495, "beta": 116.86}, "sites": [["Mn", "2a", 0, 0, 0], ["Cr", "2a", 0.2678, 0, 0.2913], ["V", "2a", 0.5401, 0, 0.588], ["Se", "2a", 0.1522, 0, 0.8429], ["Se", "2a", 0.3859, 0, 0.7244], ["Se", "2a", 0.6349, 0, 0.3112], ["Se", "2a", 0.9021, 0, 0.274]], "relaxed_in": "r²SCAN", "starting_structure": "a calculated one from the Open Quantum Materials Database"}, "values": {"sites": {"Mn": {"Vzz_1e21_V_per_m2": -0.57, "asymmetry": 0.49, "isotope": "55Mn", "quadrupole_coupling_size_MHz": 4.54, "highest_NQR_line_MHz": 1.31}, "Cr": {"Vzz_1e21_V_per_m2": -1.19, "asymmetry": 0.03, "isotope": "53Cr", "quadrupole_coupling_size_MHz": 4.32, "highest_NQR_line_MHz": 2.16}, "V": {"Vzz_1e21_V_per_m2": -2.3, "asymmetry": 0.7, "Vzz_axis": "along b", "isotope": "51V", "quadrupole_coupling_size_MHz": 2.89, "highest_NQR_line_MHz": 0.587}, "Se1": {"Vzz_1e21_V_per_m2": 11.3, "asymmetry": 0.69}, "Se2": {"Vzz_1e21_V_per_m2": 7.36, "asymmetry": 0.57}, "Se3": {"Vzz_1e21_V_per_m2": -9.24, "asymmetry": 0.64}, "Se4": {"Vzz_1e21_V_per_m2": -9.64, "asymmetry": 0.02}}}, "ground_state": {"method": "r²SCAN", "program": "dft", "energy_above_hull_meV_per_atom": 61, "magnetic_order": "ferromagnetic"}, "notes_on_the_results": {"notes": ["By Löwdin's projections, V's d orbitals hold 3.72 electrons, and dxy + dx²−y² − (dxz + dyz)/2 − dz² is −0.18, with z along the axis of Vzz. These counts move charge from anions to cations, so they compare only between sites with like neighbours, and to about 0.03 electron. A positive imbalance makes Vzz more positive, but uneven p orbitals, which aren't counted, often outweigh it.", "At Mn, Cr, Se1, Se2, Se3 and Se4, a coarser mesh of k-points may change the gradient by up to a quarter, or by 0.04 × 10²¹ V/m² where it is small.", "The remaining notes are on the crystal's structure and ground state.", "The crystal's relaxation moved far from the starting structure."]}, "run_times": {"this_property": ["r²SCAN single point with electric field gradients, 2 runs (7 atoms, spin-polarised): 2.1 min (1,536 k-points) and 4.3 min (3,000 k-points) on 16 vCPUs (AMD EPYC).", "r²SCAN single point (7 atoms, 768 k-points, spin-polarised): 86 s on 16 vCPUs (AMD EPYC).", "Together these used 2.1 vCPU-hours."]}}